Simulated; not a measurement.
{"formula": "Na2CdSnS4", "space_group": "I-4", "property": "the gap, split-off energies, and Rashba and valley splittings of an insulator", "method": {"name": "a study of the band edges with spin–orbit coupling, starting from the crystal as relaxed in r²SCAN+rVV10", "program": "dft", "settings": {"functional": "r2SCAN"}, "run_in": "r²SCAN with spin–orbit coupling", "as_run": ["The DFT code calculated the crystal again in r²SCAN with spin–orbit coupling, self-consistently and with no atom moved."], "in_general": "The DFT code finds the band edges self-consistently with spin–orbit coupling, on the ground state's structure. A Rashba or other linear coefficient is half the slope at which the spins' branches part, from where time reversal joins them. In r²SCAN, split-off energies lie typically 5% under the measurements in Carrier and Wei (arXiv:cond-mat/0403409). One giant Rashba splitting matches Sakano's photoemission (arXiv:1205.3005). The gaps are too narrow. The DFT code gives the levels and spins. Our own scripts take their differences and slopes, and take the crystal field out of a split-off energy by Hopfield's model."}, "notes": ["The DFT code calculated the crystal again in r²SCAN with spin–orbit coupling, self-consistently and with no atom moved."], "structure": {"cell": {"a": 6.538, "c": 9.685}, "sites": [["Na", "2a", 0, 0, 0], ["Na", "2c", 0, 0.5, 0.25], ["Cd", "2b", 0, 0, 0.5], ["Sn", "2d", 0, 0.5, 0.75], ["S", "8g", 0.2122, 0.2657, 0.6243]], "relaxed_in": "r²SCAN+rVV10", "starting_structure": "a calculated one from the Materials Project"}, "values": {"band_gap_with_spin–orbit_coupling_in_r²SCAN_in_eV": 2.42, "split-off_energy_of_the_valence_edge_in_r²SCAN_in_eV": null, "spin_splitting_at_the_valence_edge_in_r²SCAN_in_meV": 0, "linear_coefficient_of_the_valence_edge's_spin_splitting_in_r²SCAN_in_eV_Å": 0.03, "share_of_Rashba's_pattern_in_the_valence_edge's_spins_in_r²SCAN_in_%": 0, "share_of_the_valence_edge's_spins_on_one_axis_in_r²SCAN_in_%": null, "overall_share_of_the_valence_edge's_spins_on_one_axis_in_r²SCAN_in_%": null, "split-off_energy_of_the_conduction_edge_in_r²SCAN_in_eV": null, "spin_splitting_at_the_conduction_edge_in_r²SCAN_in_meV": 0, "linear_coefficient_of_the_conduction_edge's_spin_splitting_in_r²SCAN_in_eV_Å": 0.0, "share_of_Rashba's_pattern_in_the_conduction_edge's_spins_in_r²SCAN_in_%": 0, "share_of_the_conduction_edge's_spins_on_one_axis_in_r²SCAN_in_%": null, "overall_share_of_the_conduction_edge's_spins_on_one_axis_in_r²SCAN_in_%": null, "valley_splitting_of_the_valence_edge_in_r²SCAN_in_meV": 0}, "notes_on_the_results": {"notes": ["Band gap with the coupling: 2.42 eV, direct, at Γ, against 2.42 eV without it.", "Without the coupling, neither edge is a threefold level that lies clear of the other bands, so no split-off energy is given.", "Spins at the valence edge: the band's two branches lie within 1 meV of each other. Near Γ they have no splitting that is linear in k, or one with a coefficient under 0.05 eV Å. The fit gives about 0.025, which is too small for this tool to resolve.", "Spins at the conduction edge: the band's two branches lie within 1 meV of each other. Near Γ they have no splitting that is linear in k, or one with a coefficient under 0.05 eV Å."]}, "run_times": {"this_calculation": ["r²SCAN single point, 2 runs (8 atoms): 8 s (48 k-points) and 17 s (192 k-points) on 4 vCPUs (AMD EPYC).", "r²SCAN single point with band energies, 2 runs (8 atoms, 48 k-points): 14 s (bands at 5 k-points) and 18 s (bands at 109 k-points) on 4 vCPUs (AMD EPYC).", "r²SCAN+SOC single point with band energies (8 atoms, 48 k-points, with a search for the band edges over many further k-points): 24 s on 16 vCPUs (AMD EPYC).", "Together these used 10 vCPU-minutes."]}}